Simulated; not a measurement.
{"material": "Mo(110) on TiO₂(001) (anatase structure)", "family": "metal films on oxides and halides", "design": {"metal": "Mo(110)", "substrate": "anatase(001)"}, "interface": "Mo(110) on TiO₂(001) (anatase structure)", "metal_structure": "bcc", "model": "A clean film on a clean face, at 0 K. It is strained to a common cell with at least six of its atoms to a layer, and never to a smaller one or a multiple of that, even where the two lattices match, so it usually meets the face at many different sites. The work of adhesion is the work to part them, or twice the metal's surface energy if that is less. The contact angle follows from it by the Young–Dupré equation.", "method": "r²SCAN+rVV10 with PAW at 450 eV, in the DFT code. The learned potential PET-MAD searched for the face's reconstruction and the film's placing, and DFT relaxed the lowest that it found, with the ceramic's lower half held and the film's outer layers rigid. There is no dipole correction. Each material's crystal and surface energy, and an insulator's band edges, were calculated once beforehand, and aren't among this design's timed runs.", "check_against_measurements": {"summary": "The work of adhesion was compared with published wetting, mostly read at second hand (Harding 1970, Ogino 1973, Li 1992, Gladkikh 2015, and others). Nearly all is of liquid drops, whose works were divided by 0.78, the median ratio of the liquids' measured tensions to the calculated surface energies. On 46 pairs, changes were 0.73 J/m² off, against 0.84 for predicting none, but changes of substrate alone were no better than predicting none, and Fe, Co and Ni on silica came out about 1 J/m² too low. So the least change is supported only for a change of metal. A single contact angle, fitted to all pairs, does better, at 0.60. Pairs that reacted in the laboratory were left out, though some are allowed here, such as Ti on MgO. The angle was not scored, and the height and the barrier are unchecked. Three pairs that were found later, on Y₂O₃ and BaTiO₃, were missed by 0.4 to 0.6 J/m², and leave those figures nearly as they are. Only 16 of the listed crystals were compared, so the rest are unchecked, as are films of Sb, Bi and compounds.", "properties": {"work of adhesion": {"bar": "missed, with an error in a change of 0.73 J/m² where at most 0.45 was allowed, and 73% of signs right where 80% were needed", "least_change_taken_as_resolved": "0.8 J/m²"}}, "failed": {"a work of adhesion's change between two substrates": "an error in a change of 0.68 J/m², against a bar of 0.45 and 0.60 for predicting no change"}}, "warnings": ["A barrier below about 1 eV may be no barrier at all, since r²SCAN's Fermi level stops near its own conduction edge, which lies up to 0.8 eV below HSE06's.", "There is no Hubbard U, and no spin unless the metal is a magnet, so electrons that pass to the oxide's cations are poorly described."], "work_of_adhesion_J_per_m2": 2.18, "work_to_part_J_per_m2": 2.18, "work_to_part_before_sides_relax_J_per_m2": 3.17, "work_to_part_by_PET_MAD_J_per_m2": 1.83, "given_back_as_sides_relax_J_per_m2": {"film": 0.16, "ceramic": 0.83}, "contact_angle_degrees": 111, "metal_surface_energy_J_per_m2": 3.37, "ceramic_surface_energy_mean_of_both_faces_J_per_m2": 1.35, "first_layer_above_highest_ceramic_atom_angstrom": 1.38, "first_layer_to_nearest_ceramic_atom": {"Mo–O": {"least_angstrom": 2.04, "mean_angstrom": 2.23, "film_atoms": 10, "film_atoms_near_the_least": 9, "near_means_within_angstrom": 0.35}, "Mo–Ti": {"least_angstrom": 2.73, "mean_angstrom": 2.92, "film_atoms": 10, "film_atoms_near_the_least": 9, "near_means_within_angstrom": 0.35}}, "in_the_top_angstrom_of_a_cell_of_the_bare_face": "2 O and 1 Ti", "area_angstrom2": 71.3, "film_principal_strains": [0.027, -0.0067], "angle_as_laid_between_film_shortest_in_plane_bond_and_face_shortest_repeat_degrees": 15.9, "k_mesh": [5, 2, 1], "electron_barrier_with_HSE06_edges_eV": 0.1, "ceramic_HSE06_gap_on_its_mesh_eV": 3.67, "barrier_range_over_the_middle_atoms_eV": 0.89, "barrier_definition": "The bulk's HSE06 conduction edge, lined up on the electrostatic potential at the slab's middle atoms, less the slab's r²SCAN+rVV10 Fermi level. The range is the span of those atoms' line-ups. That span is between single sites of a thin, relaxed slab, and isn't the mean's error. In 173 test designs the innermost atoms alone moved the mean by at most about 0.25 eV.", "bulk_HSE06_and_r2SCAN_edges_seconds_on_16_CPUs": 140, "structure_relaxed_by_PET_MAD": {"cell_angstrom": [[3.776, 3.776, 0.0], [-7.551, 11.327, 0.0], [0.0, 0.0, 27.875]], "elements": ["O", "O", "O", "O", "O", "Ti", "Ti", "Ti", "Ti", "Ti", "O", "O", "O", "O", "O", "O", "O", "O", "O", "O", "Ti", "Ti", "Ti", "Ti", "Ti", "O", "O", "O", "O", "O", "O", "O", "O", "O", "O", "Ti", "Ti", "Ti", "Ti", "Ti", "O", "O", "O", "O", "O", "O", "O", "O", "O", "O", "Ti", "Ti", "Ti", "Ti", "Ti", "O", "O", "O", "O", "O", "Mo", "Mo", "Mo", "Mo", "Mo", "Mo", "Mo", "Mo", "Mo", "Mo", "Mo", "Mo", "Mo", "Mo", "Mo", "Mo", "Mo", "Mo", "Mo", "Mo", "Mo", "Mo", "Mo", "Mo", "Mo", "Mo", "Mo", "Mo", "Mo", "Mo", "Mo", "Mo", "Mo", "Mo", "Mo", "Mo", "Mo", "Mo", "Mo", "Mo"], "positions_angstrom": [[-3.775, 9.238, 5.5], [-3.775, 13.013, 5.5], [0.001, 1.686, 5.5], [0.001, 5.462, 5.5], [0.001, 9.238, 5.5], [-3.775, 7.588, 6.056], [-3.775, 11.364, 6.056], [0.001, 0.037, 6.056], [0.001, 3.813, 6.056], [0.001, 7.588, 6.056], [-1.887, 7.357, 6.418], [-1.887, 11.133, 6.418], [-5.663, 11.133, 6.418], [1.888, 3.582, 6.418], [-1.887, 3.582, 6.418], [-3.775, 7.643, 7.98], [-3.775, 11.419, 7.98], [0.0, 0.092, 7.98], [0.0, 3.867, 7.98], [0.0, 7.643, 7.98], [-1.887, 7.518, 8.373], [-1.887, 11.294, 8.373], [-5.662, 11.294, 8.373], [1.889, 3.743, 8.373], [-1.887, 3.743, 8.373], [-1.888, 9.439, 8.784], [-5.664, 9.439, 8.784], [1.888, 1.888, 8.784], [1.888, 5.664, 8.784], [-1.888, 5.664, 8.784], [-1.8, 7.547, 10.382], [-1.906, 11.305, 10.349], [-5.761, 11.32, 10.397], [1.818, 3.754, 10.362], [-1.831, 3.796, 10.383], [-1.913, 9.435, 10.741], [-5.729, 9.407, 10.737], [-5.72, 13.188, 10.778], [1.916, 5.648, 10.66], [-1.867, 5.671, 10.804], [-3.79, 9.426, 11.157], [-3.832, 13.173, 11.134], [-0.143, 1.875, 11.374], [0.182, 5.67, 11.363], [-3.762, 5.726, 11.173], [-1.928, 9.498, 12.814], [-5.719, 9.074, 12.682], [-5.666, 13.336, 12.726], [2.014, 5.98, 13.557], [-1.863, 5.846, 12.726], [-3.835, 9.361, 13.14], [-3.799, 12.993, 13.169], [0.095, 2.372, 13.326], [0.036, 5.963, 13.295], [-3.793, 5.807, 13.155], [-3.786, 7.572, 14.042], [-4.168, 11.151, 13.608], [-3.642, 14.604, 14.194], [0.221, 4.125, 14.039], [0.029, 7.785, 13.642], [0.916, 10.428, 15.787], [0.07, 7.809, 15.68], [3.044, 8.826, 15.813], [-1.293, 12.024, 15.723], [1.686, 13.121, 15.821], [-3.032, 16.035, 15.711], [-3.548, 13.439, 15.899], [-0.493, 14.672, 15.639], [-5.325, 17.487, 15.678], [-2.318, 18.595, 15.742], [2.38, 10.964, 17.93], [1.612, 8.301, 17.934], [0.843, 5.681, 17.89], [0.128, 12.52, 17.891], [-0.632, 9.851, 17.902], [-1.381, 16.622, 17.922], [-2.106, 14.015, 17.939], [-2.875, 11.361, 17.938], [-3.663, 18.119, 17.898], [-4.43, 15.519, 17.894], [0.872, 10.407, 20.152], [0.116, 7.764, 20.152], [3.137, 8.896, 20.152], [-1.394, 11.917, 20.152], [1.627, 13.05, 20.152], [-2.904, 16.07, 20.152], [-3.659, 13.427, 20.152], [-0.639, 14.56, 20.152], [-5.169, 17.58, 20.152], [-2.149, 18.713, 20.152], [2.382, 10.973, 22.375], [1.627, 8.33, 22.375], [0.872, 5.687, 22.375], [0.116, 12.483, 22.375], [-0.639, 9.84, 22.375], [-1.394, 16.636, 22.375], [-2.149, 13.994, 22.375], [-2.904, 11.351, 22.375], [-3.659, 18.147, 22.375], [-4.414, 15.504, 22.375]]}, "structure_relaxed_by_DFT": {"cell_angstrom": [[3.776, 3.776, 0.0], [-7.551, 11.327, 0.0], [0.0, 0.0, 27.875]], "elements": ["O", "O", "O", "O", "O", "Ti", "Ti", "Ti", "Ti", "Ti", "O", "O", "O", "O", "O", "O", "O", "O", "O", "O", "Ti", "Ti", "Ti", "Ti", "Ti", "O", "O", "O", "O", "O", "O", "O", "O", "O", "O", "Ti", "Ti", "Ti", "Ti", "Ti", "O", "O", "O", "O", "O", "O", "O", "O", "O", "O", "Ti", "Ti", "Ti", "Ti", "Ti", "O", "O", "O", "O", "O", "Mo", "Mo", "Mo", "Mo", "Mo", "Mo", "Mo", "Mo", "Mo", "Mo", "Mo", "Mo", "Mo", "Mo", "Mo", "Mo", "Mo", "Mo", "Mo", "Mo", "Mo", "Mo", "Mo", "Mo", "Mo", "Mo", "Mo", "Mo", "Mo", "Mo", "Mo", "Mo", "Mo", "Mo", "Mo", "Mo", "Mo", "Mo", "Mo", "Mo"], "positions_angstrom": [[-3.775, 9.238, 5.5], [-3.775, 13.013, 5.5], [0.001, 1.686, 5.5], [0.001, 5.462, 5.5], [0.001, 9.238, 5.5], [-3.775, 7.588, 6.056], [-3.775, 11.364, 6.056], [0.001, 0.037, 6.056], [0.001, 3.813, 6.056], [0.001, 7.588, 6.056], [-1.887, 7.357, 6.418], [-1.887, 11.133, 6.418], [-5.663, 11.133, 6.418], [1.888, 3.582, 6.418], [-1.887, 3.582, 6.418], [-3.775, 7.643, 7.98], [-3.775, 11.419, 7.98], [0.0, 0.092, 7.98], [0.0, 3.867, 7.98], [0.0, 7.643, 7.98], [-1.887, 7.518, 8.373], [-1.887, 11.294, 8.373], [-5.662, 11.294, 8.373], [1.889, 3.743, 8.373], [-1.887, 3.743, 8.373], [-1.888, 9.439, 8.784], [-5.664, 9.439, 8.784], [1.888, 1.888, 8.784], [1.888, 5.664, 8.784], [-1.888, 5.664, 8.784], [-1.818, 7.548, 10.368], [-1.954, 11.3, 10.35], [-5.767, 11.312, 10.385], [1.828, 3.759, 10.36], [-1.864, 3.794, 10.38], [-1.941, 9.44, 10.751], [-5.777, 9.421, 10.76], [-5.727, 13.191, 10.777], [1.905, 5.655, 10.668], [-1.875, 5.677, 10.808], [-3.807, 9.377, 11.162], [-3.861, 13.178, 11.13], [-0.141, 1.894, 11.348], [0.155, 5.648, 11.337], [-3.788, 5.723, 11.168], [-1.946, 9.479, 12.882], [-5.772, 9.147, 12.684], [-5.689, 13.25, 12.713], [2.019, 6.022, 13.491], [-1.869, 5.894, 12.698], [-3.858, 9.342, 13.123], [-3.852, 12.97, 13.212], [0.09, 2.419, 13.294], [0.023, 5.979, 13.269], [-3.803, 5.803, 13.118], [-3.818, 7.56, 13.974], [-4.142, 11.143, 13.552], [-4.011, 14.655, 14.31], [0.274, 4.156, 13.97], [0.05, 7.79, 13.603], [0.957, 10.404, 15.71], [0.117, 7.835, 15.642], [3.129, 8.836, 15.774], [-1.268, 12.029, 15.679], [1.717, 13.122, 15.748], [-2.947, 16.096, 15.674], [-3.504, 13.417, 15.879], [-0.496, 14.661, 15.593], [-5.28, 17.544, 15.63], [-2.137, 18.583, 15.606], [2.43, 10.975, 17.881], [1.664, 8.301, 17.888], [0.902, 5.671, 17.836], [0.172, 12.515, 17.845], [-0.573, 9.857, 17.849], [-1.337, 16.651, 17.882], [-2.06, 14.027, 17.905], [-2.83, 11.348, 17.91], [-3.616, 18.134, 17.868], [-4.375, 15.532, 17.858], [0.924, 10.409, 20.081], [0.169, 7.766, 20.081], [3.19, 8.899, 20.081], [-1.341, 11.92, 20.081], [1.679, 13.052, 20.081], [-2.852, 16.073, 20.081], [-3.607, 13.43, 20.081], [-0.586, 14.562, 20.081], [-5.117, 17.583, 20.081], [-2.096, 18.716, 20.081], [2.434, 10.976, 22.303], [1.679, 8.332, 22.303], [0.924, 5.69, 22.303], [0.169, 12.486, 22.303], [-0.586, 9.843, 22.303], [-1.341, 16.639, 22.303], [-2.096, 13.996, 22.303], [-2.852, 11.353, 22.303], [-3.607, 18.149, 22.303], [-4.362, 15.506, 22.303]]}, "run_times": ["search of a film's placings with PET-MAD (100 atoms): 119 s on 16 vCPUs (AMD EPYC).", "r²SCAN+rVV10 relaxation of a slab, 5 runs (40 to 100 atoms): 49 to 399 s each on 16 vCPUs (AMD EPYC, Intel Xeon).", "r²SCAN+rVV10 levels of a slab (100 atoms): 45 s on 16 vCPUs (AMD EPYC)."]}